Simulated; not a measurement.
{"material": "amorphous SiO₂/largely crystalline HfO₂ with an oxide layer of 50% Ba and 50% La", "family": "dipole layers between amorphous silica and largely crystalline hafnia", "design": {"dopant": "Ba", "codopant": "La", "share": 50}, "added_cations_1e14_per_cm2": {"Ba": 3.63, "La": 3.63}, "method": "Learned potentials made this structure. NEP89 quenched the two films, and PET-MAD relaxed them, and then, with every mass set to 25 u, melted the middle of the stack at 5000 K, held it at 3200 K for 4.5 ps, cooled it to 1400 K in 9 ps and then to 100 K, and relaxed it. r²SCAN at 500 eV (PAW, Γ point, dipole correction) then relaxed it for up to 12 steps, towards 0.12 eV/Å. Atoms tagged 0 stayed where the potentials put them, and those tagged 2 moved as one body. The undoped stacks' and crystalline oxides' values were calculated beforehand in the DFT code, with the same PAW files. A threshold shift is the vacuum step of a blank, which is the same stack with a layer of HfO₂, less this stack's.", "check_against_measurements": "This method missed its check: for six elements, differences between mean shifts were 0.32 V off, where 0.25 was allowed and predicting no change gives 0.44. That supports a large change's direction, and not its size. The other quantities are unchecked. No measured shift was compared for Ba.", "limits": "There is no silicon channel, gate metal or fixed charge, and the layer was put at the interface by hand. The potentials have no explicit long-range electrostatics. PET-MAD's energies favour large dipoles more than r²SCAN's do, so it probably exaggerates differences between layers. The slab's free faces can set its gap. The melt's height is fixed by an assumed volume for each oxide, which the added thickness mostly repeats.", "note": "This is one small glass. Its step scatters from glass to glass by 0.6 to 1.2 V, depending on the layer, so only the mean of many is a prediction. A state's shares are as the DFT code divides it among the atoms, and another division would give other shares.", "zero_of_the_shifts": "The blank only adds HfO₂ to HfO₂, which should shift nothing, yet its vacuum step lies 0.26 ± 0.05 V from that of the stack with no layer, for an unknown cause. So the zero of these shifts is unsure by about that much, and those from the blank were mostly more negative than the measured ones.", "threshold_shift_of_all_cells_V": {"mean": -1.017, "standard_error": 0.071, "cells": 128, "mean_from_the_stack_with_no_layer": -0.752}, "r2SCAN": {"vacuum_step_hafnia_less_silica_eV": -0.639, "slab_gap_eV": 4.262, "highest_filled_state_shares": {"Si": 0.0, "O": 0.95, "Hf": 0.05, "La": 0.0, "Ba": 0.0}, "lowest_empty_state_shares": {"Si": 0.14, "O": 0.61, "Hf": 0.05, "La": 0.1, "Ba": 0.1}, "threshold_shift_V": -0.905, "largest_force_left_eV_per_angstrom": 0.043, "dopants": {"Ba": {"effective_coordination_number": 4.75, "oxygen_bond_angstrom": 2.661, "share_of_its_oxygens_on_Si": 0.71, "share_of_its_oxygens_on_Hf": 0.24}, "La": {"effective_coordination_number": 5.23, "oxygen_bond_angstrom": 2.409, "share_of_its_oxygens_on_Si": 0.6, "share_of_its_oxygens_on_Hf": 0.45}}, "Si_O_Si_bridges": 39, "oxygens_on_one_Si": 18, "O_O_bonds": 0}, "structure_from_the_learned_potentials": {"cell_angstrom": [10.5, 10.5, 30.0], "elements": "Si O Si Si Si O O O O Si O O Si O O O O O Si O O Si O O Si Si O Si O Si O O O O Si O O Si O Si O O O Si Si O Si Si Si O Si O O O Si O O O O O O O O Si O O O O O Si O O Hf O Hf O O O O O O Hf O O O Hf Hf O Hf O O Hf Hf Hf O O Hf O Hf O O Hf Hf Hf O Hf O O O Hf O O Hf Hf Hf O O O O O O Hf O O Hf O O O O O O O O O O Hf O O Hf Hf O O O O O O La Ba La O O Ba La O O O O Ba O Ba La O", "tags": "000010011100010000011100110110011101101110000110110000111001101111001000221212122212212122222111211121122122221122122121122111222221111112111111111111111111111111", "positions_angstrom": [[8.664, 9.329, 6.411], [10.185, 8.838, 6.35], [7.684, 6.596, 6.264], [7.259, 2.282, 8.69], [4.751, 9.814, 11.854], [2.057, 10.131, 6.332], [5.978, 1.662, 7.896], [1.734, 6.636, 11.693], [3.754, 8.511, 12.282], [2.708, 2.336, 9.368], [9.453, 3.037, 5.417], [3.985, 9.291, 7.807], [4.941, 5.082, 6.437], [9.976, 10.126, 9.859], [10.035, 4.465, 7.666], [1.264, 8.725, 8.396], [8.048, 9.364, 7.931], [1.68, 3.224, 8.463], [7.469, 8.053, 8.73], [10.078, 8.135, 16.329], [3.481, 7.499, 9.834], [0.094, 2.602, 15.755], [6.226, 5.941, 5.921], [8.746, 0.332, 5.8], [5.235, 4.417, 9.424], [2.703, 7.844, 11.229], [8.416, 2.32, 7.574], [8.433, 10.244, 10.39], [4.142, 3.193, 9.604], [5.539, 1.998, 6.35], [4.389, 0.881, 6.08], [9.588, 5.843, 12.146], [10.263, 7.482, 10.158], [7.734, 1.133, 9.825], [3.386, 0.126, 7.121], [2.069, 2.028, 10.774], [0.47, 4.945, 10.105], [2.026, 5.938, 6.284], [4.204, 0.758, 12.137], [1.1, 7.654, 16.06], [6.757, 3.644, 9.375], [6.88, 1.986, 5.428], [7.811, 8.13, 5.663], [4.512, 8.522, 9.108], [0.859, 4.606, 8.58], [8.555, 10.409, 11.999], [7.35, 0.052, 13.177], [1.22, 8.806, 6.774], [0.223, 6.211, 11.11], [5.332, 5.21, 10.794], [9.922, 4.499, 6.037], [8.8, 5.603, 5.642], [1.813, 5.718, 7.885], [5.887, 7.891, 8.59], [5.61, 6.969, 16.953], [7.897, 9.954, 14.545], [6.161, 9.509, 12.628], [4.932, 5.23, 8.041], [3.539, 5.602, 5.819], [1.66, 9.094, 10.905], [6.934, 1.596, 13.107], [0.9, 5.006, 5.521], [4.949, 9.589, 10.252], [0.494, 8.871, 9.778], [7.774, 8.685, 10.221], [4.982, 8.258, 16.144], [4.967, 3.49, 6.126], [1.839, 7.519, 6.031], [7.089, 6.525, 16.416], [8.409, 1.913, 6.003], [7.998, 6.759, 7.878], [3.024, 1.074, 8.365], [6.183, 5.208, 23.057], [7.295, 3.458, 22.767], [4.757, 10.479, 20.547], [10.016, 10.456, 22.569], [3.16, 6.467, 19.554], [7.626, 1.709, 24.581], [1.057, 3.445, 18.852], [4.817, 1.705, 24.533], [10.015, 3.451, 22.565], [3.519, 10.455, 24.156], [2.207, 8.149, 17.251], [2.047, 10.454, 22.764], [7.297, 10.46, 22.767], [1.914, 8.331, 19.302], [0.932, 1.705, 23.046], [8.696, 8.92, 20.776], [0.933, 8.705, 23.048], [2.375, 8.706, 24.578], [2.374, 1.708, 24.572], [8.771, 3.455, 24.154], [0.933, 5.204, 23.047], [10.271, 3.473, 20.393], [9.476, 3.756, 16.045], [8.619, 10.21, 18.553], [6.184, 8.709, 23.055], [5.821, 10.378, 18.812], [7.34, 8.837, 19.275], [8.68, 4.47, 19.644], [4.767, 10.458, 22.573], [4.866, 6.916, 20.386], [9.811, 7.008, 20.476], [8.77, 10.458, 24.156], [7.628, 5.206, 24.583], [3.379, 2.159, 15.483], [10.069, 1.706, 24.525], [4.818, 5.207, 24.531], [2.045, 6.955, 22.765], [6.181, 1.708, 23.056], [3.3, 2.82, 17.506], [3.564, 8.861, 20.301], [3.52, 6.954, 24.157], [3.517, 3.455, 24.156], [9.77, 0.125, 20.322], [10.014, 6.954, 22.565], [4.817, 8.705, 24.528], [6.021, 5.215, 20.819], [2.374, 5.205, 24.577], [1.571, 3.108, 15.299], [5.751, 7.46, 18.568], [8.773, 6.956, 24.156], [7.627, 8.712, 24.582], [0.788, 1.621, 20.754], [1.802, 1.532, 18.613], [6.028, 8.675, 20.908], [4.766, 6.956, 22.572], [10.069, 5.203, 24.522], [4.766, 3.456, 22.573], [2.046, 3.457, 22.76], [10.069, 8.701, 24.524], [4.249, 3.354, 14.252], [0.703, 8.513, 20.919], [8.366, 7.137, 19.021], [3.129, 0.306, 17.32], [3.359, 9.392, 15.935], [0.446, 5.287, 20.996], [7.295, 6.959, 22.772], [4.973, 1.591, 18.04], [7.04, 3.363, 20.237], [6.052, 1.668, 20.959], [0.892, 10.201, 18.993], [3.565, 1.311, 19.684], [0.509, 6.868, 18.864], [10.024, 1.587, 14.596], [3.121, 0.39, 14.634], [9.297, 10.322, 16.252], [6.994, 6.677, 12.357], [2.526, 5.1, 17.726], [5.299, 1.596, 16.144], [1.048, 6.052, 16.139], [9.034, 3.284, 12.696], [9.255, 5.915, 17.22], [4.632, 5.685, 16.889], [6.234, 3.068, 18.49], [0.362, 1.564, 17.035], [8.742, 1.956, 20.35], [1.51, 0.585, 12.659], [6.898, 4.379, 13.182], [6.496, 3.908, 15.673], [5.186, 2.998, 12.257], [1.816, 8.503, 14.88]]}, "structure_after_r2SCAN": {"cell_angstrom": [10.5, 10.5, 30.0], "elements": "Si O Si Si Si O O O O Si O O Si O O O O O Si O O Si O O Si Si O Si O Si O O O O Si O O Si O Si O O O Si Si O Si Si Si O Si O O O Si O O O O O O O O Si O O O O O Si O O Hf O Hf O O O O O O Hf O O O Hf Hf O Hf O O Hf Hf Hf O O Hf O Hf O O Hf Hf Hf O Hf O O O Hf O O Hf Hf Hf O O O O O O Hf O O Hf O O O O O O O O O O Hf O O Hf Hf O O O O O O La Ba La O O Ba La O O O O Ba O Ba La O", "tags": "000010011100010000011100110110011101101110000110110000111001101111001000221212122212212122222111211121122122221122122121122111222221111112111111111111111111111111", "positions_angstrom": [[8.664, 9.329, 6.411], [10.185, 8.838, 6.35], [7.684, 6.596, 6.264], [7.259, 2.282, 8.69], [4.734, 9.817, 11.855], [2.057, 10.131, 6.332], [5.978, 1.662, 7.896], [1.736, 6.634, 11.695], [3.759, 8.498, 12.28], [2.704, 2.332, 9.371], [9.453, 3.037, 5.417], [3.985, 9.291, 7.807], [4.941, 5.082, 6.437], [9.975, 10.123, 9.844], [10.035, 4.465, 7.666], [1.264, 8.725, 8.396], [8.048, 9.364, 7.931], [1.68, 3.224, 8.463], [7.469, 8.053, 8.73], [9.942, 8.222, 16.3], [3.483, 7.496, 9.833], [0.03, 2.675, 15.903], [6.226, 5.941, 5.921], [8.746, 0.332, 5.8], [5.225, 4.404, 9.422], [2.701, 7.843, 11.228], [8.416, 2.32, 7.574], [8.435, 10.245, 10.38], [4.138, 3.182, 9.593], [5.539, 1.998, 6.35], [4.389, 0.881, 6.08], [9.584, 5.858, 12.152], [10.268, 7.484, 10.16], [7.733, 1.12, 9.802], [3.386, 0.126, 7.121], [2.069, 2.021, 10.778], [0.472, 4.956, 10.1], [2.026, 5.938, 6.284], [4.162, 0.742, 12.173], [0.972, 7.734, 16.051], [6.756, 3.654, 9.35], [6.88, 1.986, 5.428], [7.811, 8.13, 5.663], [4.512, 8.522, 9.108], [0.859, 4.606, 8.58], [8.557, 10.409, 11.988], [7.329, 0.098, 13.128], [1.22, 8.806, 6.774], [0.223, 6.213, 11.115], [5.31, 5.202, 10.791], [9.922, 4.499, 6.037], [8.8, 5.603, 5.642], [1.813, 5.718, 7.885], [5.887, 7.891, 8.59], [5.419, 7.009, 17.014], [7.853, 10.096, 14.538], [6.162, 9.524, 12.602], [4.932, 5.23, 8.041], [3.539, 5.602, 5.819], [1.664, 9.097, 10.904], [6.9, 1.634, 12.99], [0.9, 5.006, 5.521], [4.935, 9.599, 10.25], [0.497, 8.873, 9.781], [7.778, 8.684, 10.216], [4.832, 8.342, 16.255], [4.967, 3.49, 6.126], [1.839, 7.519, 6.031], [6.899, 6.595, 16.457], [8.409, 1.913, 6.003], [7.998, 6.759, 7.878], [3.024, 1.074, 8.365], [5.984, 5.151, 23.116], [7.095, 3.401, 22.826], [4.566, 10.386, 20.608], [9.817, 10.399, 22.628], [2.969, 6.431, 19.555], [7.426, 1.652, 24.64], [0.91, 3.416, 18.923], [4.617, 1.649, 24.592], [9.816, 3.394, 22.624], [3.319, 10.398, 24.215], [2.007, 8.224, 17.294], [1.847, 10.398, 22.823], [7.097, 10.403, 22.826], [1.705, 8.234, 19.378], [0.732, 1.648, 23.105], [8.508, 8.861, 20.823], [0.734, 8.648, 23.108], [2.175, 8.65, 24.638], [2.174, 1.651, 24.631], [8.572, 3.399, 24.213], [0.734, 5.147, 23.106], [10.157, 3.451, 20.485], [9.373, 3.815, 16.104], [8.45, 10.184, 18.62], [5.984, 8.653, 23.114], [5.648, 10.346, 18.893], [7.166, 8.795, 19.341], [8.555, 4.637, 20.048], [4.568, 10.401, 22.632], [4.656, 6.868, 20.441], [9.585, 6.833, 20.51], [8.571, 10.401, 24.215], [7.428, 5.15, 24.642], [3.313, 2.15, 15.673], [9.869, 1.65, 24.584], [4.618, 5.15, 24.59], [1.846, 6.898, 22.824], [5.981, 1.652, 23.115], [3.287, 2.867, 17.715], [3.365, 8.79, 20.364], [3.32, 6.898, 24.216], [3.317, 3.398, 24.215], [9.603, 0.064, 20.367], [9.814, 6.898, 22.624], [4.618, 8.648, 24.588], [5.814, 5.176, 20.898], [2.175, 5.148, 24.636], [1.541, 3.241, 15.701], [5.56, 7.422, 18.64], [8.574, 6.899, 24.216], [7.428, 8.655, 24.641], [0.619, 1.576, 20.84], [1.658, 1.503, 18.723], [5.844, 8.609, 20.97], [4.566, 6.899, 22.631], [9.87, 5.147, 24.581], [4.566, 3.399, 22.632], [1.847, 3.4, 22.819], [9.87, 8.644, 24.584], [4.145, 3.314, 14.366], [0.495, 8.406, 20.964], [8.181, 7.102, 19.022], [2.901, 0.411, 17.323], [3.211, 9.455, 16.011], [0.393, 5.244, 21.064], [7.096, 6.902, 22.831], [4.921, 1.69, 18.258], [6.931, 3.367, 20.393], [5.87, 1.655, 20.988], [0.735, 10.166, 19.079], [3.396, 1.233, 19.774], [0.294, 6.778, 18.877], [10.108, 1.7, 14.653], [3.056, 0.452, 14.697], [9.158, 10.402, 16.34], [6.944, 6.683, 12.308], [2.316, 5.062, 17.708], [5.217, 1.638, 16.349], [0.901, 6.136, 16.089], [8.979, 3.366, 12.904], [9.106, 6.049, 17.146], [4.436, 5.735, 16.878], [6.232, 3.14, 18.588], [0.15, 1.589, 17.16], [8.608, 1.971, 20.361], [1.488, 0.578, 12.698], [6.78, 4.441, 13.29], [6.308, 4.003, 15.792], [5.089, 3.04, 12.35], [1.709, 8.586, 14.888]]}, "run_times": ["melt and quench of 2 cells with the learned potential PET-MAD, 64 runs (162 atoms): 1,986 to 5,332 s each on 4 vCPUs (AMD EPYC, Intel Xeon).", "r²SCAN relaxation, 128 runs (162 atoms): 138 to 1,000 s each on 16 vCPUs (AMD EPYC, Intel Xeon).", "HSE06 single point, 4 runs (162 atoms): 457 to 751 s each on 16 vCPUs (AMD EPYC)."]}